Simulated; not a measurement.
{"material": "amorphous SiO₂/largely crystalline HfO₂ with an oxide layer of Sr, at 3.6×10¹⁴ cations/cm²", "family": "thinner and thicker dipole layers between amorphous silica and largely crystalline hafnia", "design": {"dopant": "Sr", "codopant": null, "share": 50, "cations": 4}, "added_cations_1e14_per_cm2": {"Sr": 3.63}, "method": "Learned potentials made this structure. NEP89 quenched the two films, and PET-MAD relaxed them, and then, with every mass set to 25 u, melted the middle of the stack at 5000 K, held it at 3200 K for 4.5 ps, cooled it to 1400 K in 9 ps and then to 100 K, and relaxed it. r²SCAN at 500 eV (PAW, Γ point, dipole correction) then relaxed it for up to 12 steps, towards 0.12 eV/Å. Atoms tagged 0 stayed where the potentials put them, and those tagged 2 moved as one body. The undoped stacks' and crystalline oxides' values were calculated beforehand in the DFT code, with the same PAW files. A threshold shift is the vacuum step of a blank, which is the same stack with a layer of HfO₂, less this stack's. The blank's layer has as many cations as this one. What HSE06 adds to the blank is taken from a blank with eight. No cell was tested for whether bonds still join the silica to the hafnia.", "check_against_measurements": "At this dose the method failed its check. With La, Al and Y, mean shifts from the blank were 0.165 V off, where predicting no shift gives 0.166, though the three came out in the measured order. From the stack with no layer, which wasn't the check's zero, they were 0.05 V off. The measured values were interpolated or scaled from other doses, and the other elements and quantities are unchecked at this one. Measured with Sr alone, in other stacks: the most negative of five caps of unknown dose (Kirsch et al., Applied Physics Letters, 2008), whose shifts were 0.25 to 0.6 V in size (Sivasubramani et al., VLSI Symposium 2007).", "limits": "There is no silicon channel, gate metal or fixed charge, and the layer was put at the interface by hand. The potentials have no explicit long-range electrostatics. PET-MAD's energies favour large dipoles more than r²SCAN's do, so it probably exaggerates differences between layers. The slab's free faces can set its gap. The melt's height is fixed by an assumed volume for each oxide, which the added thickness mostly repeats.", "note": "This is one small glass. Its step scatters from glass to glass by 0.6 to 1.2 V, depending on the layer, so only the mean of many is a prediction. A state's shares are as the DFT code divides it among the atoms, and another division would give other shares.", "zero_of_the_shifts": "The blank only adds HfO₂ to HfO₂, which should shift nothing, yet its vacuum step lies 0.21 ± 0.05 V from that of the stack with no layer, for an unknown cause. So the zero of these shifts is unsure by about that much, and those from the blank were mostly more negative than the measured ones.", "threshold_shift_of_all_cells_V": {"mean": -0.639, "standard_error": 0.076, "cells": 128, "mean_from_the_stack_with_no_layer": -0.425}, "r2SCAN": {"vacuum_step_hafnia_less_silica_eV": -0.631, "slab_gap_eV": 4.348, "highest_filled_state_shares": {"Si": 0.0, "O": 0.96, "Hf": 0.04, "Sr": 0.0}, "lowest_empty_state_shares": {"Si": 0.02, "O": 0.5, "Hf": 0.43, "Sr": 0.05}, "threshold_shift_V": -0.77, "largest_force_left_eV_per_angstrom": 0.107, "dopants": {"Sr": {"effective_coordination_number": 5.65, "oxygen_bond_angstrom": 2.537, "share_of_its_oxygens_on_Si": 0.35, "share_of_its_oxygens_on_Hf": 0.96}}, "Si_O_Si_bridges": 43, "oxygens_on_one_Si": 10, "O_O_bonds": 0}, "structure_from_the_learned_potentials": {"cell_angstrom": [10.5, 10.5, 28.0], "elements": "Si O O Si Si Si Si O O Si Si O Si O O O O O O Si O O Si O O O O Si O Si O Si O O O O O O Si O O O Si O Si O Si Si O Si O Si Si O O Si O O O O O O O Si O Si O O O O O O O O O Hf Hf Hf O O O Hf O Hf O Hf O Hf Hf Hf O O O Hf O O Hf Hf O O Hf Hf O O O Hf O O Hf O O Hf O O O O O Hf Hf O O Hf O O Hf O O Hf Hf O O O O O O O O O O O Hf O O O Sr Sr Sr O O O O Sr", "tags": "00011000001101010111011001100101111101110100111110001101111001001010101012121222221222212211211211212121112211121121212211221222211121121121112211111111", "positions_angstrom": [[0.76, 0.581, 6.039], [4.452, 4.374, 8.205], [8.65, 3.185, 6.928], [3.699, 3.353, 12.226], [9.491, 3.904, 10.681], [4.683, 7.5, 6.738], [5.706, 1.906, 6.131], [0.191, 9.733, 6.745], [2.17, 0.05, 5.386], [8.631, 1.666, 6.339], [6.429, 7.144, 10.792], [4.899, 6.861, 10.374], [9.533, 9.768, 7.888], [0.146, 4.186, 13.732], [4.379, 6.017, 6.125], [1.046, 6.234, 12.164], [1.183, 1.844, 6.964], [1.809, 10.491, 10.947], [0.543, 3.803, 11.207], [8.516, 1.288, 12.011], [5.341, 3.475, 5.866], [5.762, 10.228, 9.475], [7.895, 5.465, 12.952], [3.704, 10.429, 7.641], [3.813, 7.754, 8.094], [2.719, 0.269, 14.752], [7.078, 0.642, 11.655], [9.352, 4.511, 7.532], [2.787, 3.875, 6.228], [1.041, 4.677, 12.486], [4.206, 8.718, 5.748], [2.587, 4.41, 16.019], [10.255, 9.988, 9.303], [8.667, 1.493, 13.607], [3.988, 4.397, 15.262], [4.489, 10.333, 11.75], [7.197, 1.58, 5.588], [6.631, 8.666, 11.281], [3.256, 4.299, 9.304], [8.75, 4.934, 11.674], [8.646, 0.603, 7.581], [3.893, 3.843, 10.698], [1.56, 3.396, 7.175], [2.054, 3.38, 8.72], [3.497, 7.16, 9.632], [2.579, 4.337, 12.883], [1.497, 7.767, 12.011], [3.226, 0.71, 11.176], [2.652, 7.932, 10.819], [7.62, 7.162, 7.887], [9.89, 1.242, 5.345], [4.726, 0.668, 8.671], [5.985, 10.108, 11.088], [2.884, 1.911, 12.207], [8.622, 8.436, 7.884], [0.275, 9.987, 10.804], [7.294, 6.831, 9.454], [3.768, 1.335, 9.784], [6.755, 6.339, 12.153], [9.582, 4.357, 9.128], [0.354, 4.46, 6.896], [0.19, 8.505, 11.411], [4.675, 0.869, 5.411], [4.265, 4.461, 6.58], [9.862, 0.4, 11.754], [3.661, 10.243, 6.016], [2.653, 5.797, 9.438], [8.454, 5.859, 7.303], [1.85, 8.309, 13.504], [5.608, 1.663, 7.748], [8.707, 2.514, 10.961], [6.298, 7.531, 7.0], [10.178, 8.666, 18.943], [6.616, 1.617, 22.652], [8.095, 0.712, 17.832], [5.178, 1.616, 21.126], [7.94, 0.968, 15.476], [10.434, 5.112, 21.122], [6.29, 10.365, 20.84], [9.061, 5.11, 22.59], [3.765, 6.872, 20.647], [10.428, 1.616, 21.124], [10.494, 5.142, 18.984], [5.176, 8.617, 21.132], [3.763, 10.369, 20.644], [7.764, 10.364, 22.224], [9.023, 3.356, 20.639], [5.95, 6.797, 18.297], [7.766, 6.864, 22.225], [7.767, 3.361, 22.222], [4.573, 10.482, 17.151], [9.921, 0.079, 15.938], [3.805, 8.621, 22.604], [9.272, 6.842, 18.462], [9.901, 4.026, 16.762], [9.016, 6.866, 20.64], [6.423, 10.045, 18.116], [10.036, 10.452, 18.003], [1.364, 8.616, 22.652], [1.61, 10.033, 17.503], [2.514, 6.866, 22.229], [0.844, 3.461, 18.058], [6.299, 3.364, 20.831], [10.444, 1.761, 18.825], [2.574, 2.03, 18.487], [4.235, 3.336, 18.487], [1.05, 3.364, 20.831], [6.622, 5.112, 22.652], [3.242, 0.192, 18.571], [5.144, 1.456, 19.065], [3.382, 8.479, 15.876], [2.515, 3.364, 22.226], [5.015, 3.274, 13.052], [5.614, 6.694, 16.444], [1.043, 6.866, 20.838], [5.112, 8.674, 19.0], [1.041, 10.367, 20.838], [1.767, 9.262, 15.439], [2.511, 10.367, 22.228], [9.057, 8.616, 22.595], [8.905, 6.294, 13.943], [4.774, 10.106, 15.099], [3.806, 1.616, 22.601], [3.772, 3.362, 20.643], [5.821, 3.307, 14.972], [6.291, 6.867, 20.841], [1.37, 5.113, 22.652], [10.428, 8.617, 21.124], [5.183, 5.113, 21.128], [7.676, 2.777, 15.914], [5.473, 8.662, 14.086], [7.53, 8.291, 18.134], [9.013, 10.367, 20.638], [5.131, 5.066, 19.053], [1.696, 5.7, 15.511], [6.617, 8.615, 22.655], [9.734, 6.995, 16.504], [2.693, 4.529, 17.691], [1.364, 1.619, 22.653], [5.912, 1.285, 14.675], [10.194, 5.385, 15.366], [1.661, 3.069, 16.032], [3.81, 5.115, 22.597], [9.057, 1.611, 22.597], [4.088, 6.727, 14.402], [7.771, 3.29, 18.308], [7.45, 7.72, 15.345], [5.432, 3.183, 17.002], [7.072, 4.584, 14.014], [7.668, 5.716, 18.315], [6.741, 9.888, 16.107], [0.827, 1.829, 14.119]]}, "structure_after_r2SCAN": {"cell_angstrom": [10.5, 10.5, 28.0], "elements": "Si O O Si Si Si Si O O Si Si O Si O O O O O O Si O O Si O O O O Si O Si O Si O O O O O O Si O O O Si O Si O Si Si O Si O Si Si O O Si O O O O O O O Si O Si O O O O O O O O O Hf Hf Hf O O O Hf O Hf O Hf O Hf Hf Hf O O O Hf O O Hf Hf O O Hf Hf O O O Hf O O Hf O O Hf O O O O O Hf Hf O O Hf O O Hf O O Hf Hf O O O O O O O O O O O Hf O O O Sr Sr Sr O O O O Sr", "tags": "00011000001101010111011001100101111101110100111110001101111001001010101012121222221222212211211211212121112211121121212211221222211121121121112211111111", "positions_angstrom": [[0.76, 0.581, 6.039], [4.452, 4.374, 8.205], [8.65, 3.185, 6.928], [3.781, 3.42, 12.179], [9.536, 3.883, 10.655], [4.683, 7.5, 6.738], [5.706, 1.906, 6.131], [0.191, 9.733, 6.745], [2.17, 0.05, 5.386], [8.631, 1.666, 6.339], [6.436, 7.162, 10.752], [4.897, 6.858, 10.383], [9.533, 9.768, 7.888], [0.231, 4.262, 13.66], [4.379, 6.017, 6.125], [1.06, 6.238, 11.991], [1.183, 1.844, 6.964], [1.827, 10.543, 10.975], [0.589, 3.755, 11.17], [8.54, 1.313, 11.928], [5.341, 3.475, 5.866], [5.751, 10.22, 9.463], [8.015, 5.566, 12.876], [3.704, 10.429, 7.641], [3.813, 7.754, 8.094], [2.817, 0.298, 14.546], [7.094, 0.667, 11.614], [9.352, 4.511, 7.532], [2.787, 3.875, 6.228], [1.111, 4.701, 12.392], [4.206, 8.718, 5.748], [2.754, 4.571, 15.838], [10.306, 10.01, 9.269], [8.739, 1.624, 13.488], [4.157, 4.563, 15.093], [4.51, 10.363, 11.746], [7.197, 1.58, 5.588], [6.663, 8.683, 11.205], [3.254, 4.307, 9.288], [8.806, 4.932, 11.622], [8.646, 0.603, 7.581], [3.951, 3.859, 10.641], [1.56, 3.396, 7.175], [2.054, 3.38, 8.72], [3.504, 7.163, 9.618], [2.659, 4.424, 12.791], [1.518, 7.774, 11.943], [3.251, 0.754, 11.182], [2.665, 7.982, 10.753], [7.62, 7.162, 7.887], [9.89, 1.242, 5.345], [4.726, 0.668, 8.671], [5.999, 10.122, 11.076], [2.969, 1.978, 12.201], [8.622, 8.436, 7.884], [0.308, 10.008, 10.778], [7.286, 6.806, 9.428], [3.772, 1.35, 9.77], [6.82, 6.379, 12.1], [9.582, 4.357, 9.128], [0.354, 4.46, 6.896], [0.212, 8.521, 11.361], [4.675, 0.869, 5.411], [4.265, 4.461, 6.58], [9.854, 0.387, 11.705], [3.661, 10.243, 6.016], [2.654, 5.805, 9.422], [8.454, 5.859, 7.303], [1.896, 8.288, 13.428], [5.608, 1.663, 7.748], [8.731, 2.501, 10.848], [6.298, 7.531, 7.0], [10.411, 8.868, 18.742], [6.857, 1.834, 22.432], [8.266, 0.889, 17.636], [5.419, 1.833, 20.906], [8.064, 1.108, 15.356], [10.675, 5.329, 20.902], [6.532, 10.582, 20.619], [9.302, 5.328, 22.37], [4.006, 7.089, 20.427], [10.669, 1.833, 20.903], [10.724, 5.38, 18.777], [5.417, 8.835, 20.912], [4.004, 10.586, 20.424], [8.005, 10.582, 22.004], [9.264, 3.573, 20.419], [6.174, 6.997, 18.086], [8.007, 7.081, 22.004], [8.008, 3.578, 22.002], [4.704, 10.683, 16.951], [10.075, 0.245, 15.758], [4.046, 8.838, 22.384], [9.479, 7.072, 18.256], [10.091, 4.202, 16.61], [9.258, 7.083, 20.419], [6.568, 10.262, 17.944], [10.211, 10.644, 17.821], [1.605, 8.834, 22.431], [1.783, 10.214, 17.31], [2.755, 7.083, 22.008], [1.044, 3.662, 17.911], [6.54, 3.582, 20.611], [10.647, 1.949, 18.623], [2.77, 2.229, 18.33], [4.416, 3.544, 18.298], [1.291, 3.581, 20.611], [6.863, 5.329, 22.432], [3.405, 0.383, 18.379], [5.368, 1.641, 18.845], [3.583, 8.591, 15.701], [2.756, 3.581, 22.005], [5.139, 3.386, 12.936], [5.846, 6.888, 16.238], [1.284, 7.083, 20.618], [5.306, 8.872, 18.788], [1.282, 10.584, 20.618], [1.92, 9.303, 15.33], [2.752, 10.584, 22.008], [9.298, 8.833, 22.374], [9.058, 6.443, 13.773], [4.896, 10.237, 14.915], [4.048, 1.834, 22.38], [4.013, 3.58, 20.423], [5.971, 3.44, 14.846], [6.532, 7.084, 20.62], [1.611, 5.33, 22.431], [10.669, 8.834, 20.904], [5.424, 5.33, 20.907], [7.853, 2.924, 15.754], [5.673, 8.831, 13.895], [7.741, 8.494, 17.977], [9.254, 10.584, 20.417], [5.357, 5.268, 18.837], [1.849, 5.839, 15.319], [6.858, 8.832, 22.434], [9.985, 7.239, 16.292], [2.885, 4.726, 17.504], [1.605, 1.836, 22.433], [6.042, 1.429, 14.551], [10.351, 5.556, 15.222], [1.862, 3.21, 15.888], [4.051, 5.332, 22.376], [9.298, 1.828, 22.377], [4.328, 6.861, 14.21], [7.962, 3.502, 18.115], [7.664, 7.934, 15.149], [5.626, 3.383, 16.841], [7.212, 4.755, 13.986], [7.898, 5.919, 18.062], [6.866, 10.032, 15.956], [0.907, 1.896, 14.088]]}, "run_times": ["melt and quench of 2 cells with the learned potential PET-MAD, 64 runs (152 atoms): 2,214 to 6,472 s each on 4 vCPUs (AMD EPYC, Intel Xeon).", "r²SCAN relaxation, 128 runs (152 atoms): 79 to 532 s each on 16 vCPUs (AMD EPYC, Intel Xeon).", "HSE06 single point, 4 runs (152 atoms): 392 to 471 s each on 16 vCPUs (AMD EPYC)."]}